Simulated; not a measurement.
{"formula": "Co2Te2BrCl", "space_group": "Pmm2", "property": "orbital make-up of the electronic states", "method": {"name": "r²SCAN+rVV10, with Löwdin's projections of the states", "program": "our DFT code", "known_error": "In our tests on 61 crystals, our DFT code and VASP agreed within 0.05 eV on a centre and 1 point on a share nine times in ten, but another choice of orbitals often changes a share by 10 to 60% of itself, and typically moves a centre by 0.1 eV, or by 0.3 for an early metal's d and 0.7 for a metal's p."}, "notes": ["Our DFT code projects the states on free atoms' orbitals, made orthogonal by Löwdin's method, and our own script averages over energy, so counts and shares are approximate.", "A shell's centre is the mean energy of the middle 80% of its filled states, over all its element's atoms, and its marks are the means around their 10% and 90% points. Its count includes its share of the bonds, so a formally empty shell has one too.", "Energies are from the Fermi level, and states are counted down to −12 eV, or −17 for Te 5s, Te 5p, Br 4p and Cl 3p. A shell may have gaps between its marks, so its centre is a mean and needn't be a level. Weight in a distant band can pull a mark far out, and the centre too.", "Densities of states are of both spins, and are converged to about 5%, except beside narrow peaks and in dips. Those at the Fermi level are averaged over about 0.1 eV, so beside a steep edge they take in its tail.", "The rest of the states lies in shells that aren't named, such as most elements' outer s, or in no orbital, as between the atoms. Most metals' empty p shells aren't projected on, so their neighbours' counts and shares take in part of that weight.", "These states are calculated without spin–orbit coupling, which would split Br 4p and Te 5p.", "The remaining notes are on the crystal's structure and ground state.", "Without a U, r²SCAN+rVV10 can turn an insulating oxide or halide with moments into a metal.", "r²SCAN+rVV10 can give a metal moments that are too large, or that the real one lacks, and can choose the wrong order."], "caution": "The crystal's structure or ground state is in some doubt; see the notes after the results.", "values": {"filled_shells": {"Co 3d": {"electrons_per_atom": 7.8, "centre_eV": -1.3, "lower_mark_eV": -3.6, "upper_mark_eV": -0.4}, "Te 5s": {"electrons_per_atom": 1.8, "centre_eV": -11.46, "lower_mark_eV": -12.8, "upper_mark_eV": -7.5}, "Te 5p": {"electrons_per_atom": 4.1, "centre_eV": -3.31, "lower_mark_eV": -5.9, "upper_mark_eV": -0.9}, "Br 4p": {"electrons_per_atom": 5.4, "centre_eV": -3.01, "lower_mark_eV": -4.8, "upper_mark_eV": -0.7}, "Cl 3p": {"electrons_per_atom": 5.5, "centre_eV": -3.46, "lower_mark_eV": -5.0, "upper_mark_eV": -1.0}}, "states_at_the_fermi_level_per_eV_per_atom": 0.16, "mean_states_per_eV_per_atom_in_ranges_from_the_fermi_level": {"−1.5 to 0 eV": 1.57, "−0.3 to 0 eV": 1.0, "0 to 0.3 eV": 0.16, "0 to 1.5 eV": 0.28}, "shares_at_the_fermi_level_percent": {"Co 3d": 61, "Te 5p": 17, "Br 4p": 11, "Cl 3p": 8, "Te 5s": 1, "the rest": 2}, "states_at_the_fermi_level_per_eV_per_atom_of_its_element": {"Co 3d": 0.29, "Te 5s": 0.005, "Te 5p": 0.079, "Br 4p": 0.1, "Cl 3p": 0.078}}, "structure": {"cell": {"a": 3.558, "b": 5.152, "c": 7.286}, "sites": [["Co", "1a", 0, 0, 0], ["Co", "1d", 0.5, 0.5, 0.3099], ["Te", "1b", 0, 0.5, 0.0695], ["Te", "1c", 0.5, 0, 0.2407], ["Br", "1b", 0, 0.5, 0.5333], ["Cl", "1c", 0.5, 0, 0.7957]], "relaxed_in": "r²SCAN+rVV10", "starting_structure": "a calculated one, made by putting other elements into a structure from the Materials Project or the Crystallography Open Database and relaxing it with the learned potential PET-OMat"}, "ground_state": {"method": "r²SCAN+rVV10", "program": "our DFT code", "energy_above_hull_meV_per_atom": 154, "magnetic_order": "antiferromagnetic"}, "notes_on_the_results": {"notes": ["Within 1.5 eV of the Fermi level the density of states, per eV and atom and averaged over about 0.1 eV, is highest (2.37) at −0.70 eV. It stays above half of that from −1.18 to −0.18 eV. Within 1.5 eV of the Fermi level it is lowest (0.099) at +0.40 eV.", "The remaining notes are on the crystal's structure and ground state.", "The crystal's relaxation moved far from the starting structure.", "In its magnetic order, a distortion shifts atoms by up to 0.01 Å, which is averaged out in the structure that is given."]}, "run_times": {"this_property": ["Our DFT code, r²SCAN+rVV10 single point with density of states (12 atoms, 210 k-points, 1,287-point k-mesh for the density of states, spin-polarised): 3.2 min on 16 vCPUs (Intel Xeon)."]}}